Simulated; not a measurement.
{"formula": "PbS2", "space_group": "I4/mcm", "property": "lattice thermal conductivity", "of": {"temperature_K": 300}, "method": {"name": "the phonons' Boltzmann equation with three-phonon, four-phonon and isotope scattering, and wave-like tunnelling between branches, on forces from r²SCAN", "program": "The DFT code, phono3py 4.13 and FourPhonon 1.3, with our own scripts for the force constants", "known_error": "Our test against measurement left out runs that failed such a check."}, "notes": ["Wavevectors q are in the reciprocal axes of the conventional cell.", "The vibrations are calculated without spin–orbit coupling, which can shift them with such heavy atoms.", "The remaining notes are on the crystal's structure and ground state.", "Without spin–orbit coupling, the gap in r²SCAN of a compound of Pb, Bi or Po can be far wider than the real one, as it is in PbTe and Bi₂Te₃.", "With spin–orbit coupling a gap in r²SCAN is usually too narrow, so it needn't be nearer the real one than the gap without."], "caution": "Some of these results are doubtful; see the notes after them.", "structure": {"cell": {"a": 6.153, "c": 7.552}, "sites": [["Pb", "4a", 0, 0, 0.25], ["S", "8h", 0.1194, 0.6194, 0]], "relaxed_in": "r²SCAN", "starting_structure": "a calculated one from the Materials Project"}, "values": {"conductivity_W_per_m_K": null}, "ground_state": {"method": "r²SCAN", "program": "dft", "energy_above_hull_meV_per_atom": 45, "magnetic_order": "none"}, "notes_on_the_results": {"notes": ["The conductivity isn't settled, since the fitted force constants miss the harmonic forces by 6.3%, where the limit is 5%. That is a failure of the fit, which can come of displacing a loosely held atom too far, and isn't a finding about the crystal.", "Its phonons' widths are on average 9.4% of their frequencies, where we trust this perturbation theory only up to 8%. The solution itself came to 1.05 W/(m K), as a mean over directions. That and the figures below may be far off, and count as no values. In our tests, crystals that were too anharmonic mostly came out at 0.4 to 0.9 times their measured conductivities, but CuI at 4 times. The force constants were fitted to the forces in 108 randomly displaced supercells, with Born charges found by perturbation theory with r²SCAN.", "By direction, the solution came to 1.13 W/(m K) in the plane of a and b, and 0.89 along c.", "The heat capacity is 1.63 MJ/(m³ K). In displacements as large as classical thermal motion's, the cubic forces are 20% of the harmonic ones. The strongest bonds set that figure, which says little of a loosely held atom. Over all the modes, most of which carry little heat, the phonons' widths are on average 9.4% of their frequencies. Four-phonon collisions make 27% of the scattering of those that carry the heat.", "Half of the heat is carried by phonons below 38 cm⁻¹, and nine tenths below 129, in a spectrum that reaches 490 and whose widest gap runs from 226 to 471. Half is carried by free paths of over 3.4 nm, in modes that hold 3.6% of the heat capacity. Half is carried by phonons that are faster than 1.6 km/s, and half by those that live longer than 2.7 ps. These medians follow whichever modes still carry the heat, so more scattering can raise them.", "By frequency, in steps of 20 cm⁻¹ from zero, the shares of the heat are 23, 30, 16, 8, 5, 5, 3, 2 and 3%, with 3% above 180. By branch, counted from the lowest at each wavevector, the first 6 carry 14, 20, 26, 7, 6 and 7%, and the other 12 together 20%.", "These are the 8 modes with the largest shares of the heat on this mesh of 2,178 wavevectors, each with its number of equivalent wavevectors, its frequency, speed and lifetime, and their joint share: branch 3 at q = (1/11, 0, 0), ×4, 18 cm⁻¹, 3.5 km/s, 33 ps, 4.7%; branch 3 at q = (0, 0, 1/9), ×2, 17 cm⁻¹, 3.5 km/s, 43 ps, 3.1%; branch 1 at q = (1/11, 0, 1/9), ×8, 13 cm⁻¹, 1.8 km/s, 46 ps, 2.8%; branch 2 at q = (1/11, 0, 0), ×4, 13 cm⁻¹, 2.5 km/s, 39 ps, 2.8%; branch 3 at q = (1/11, 1/11, 0), ×4, 29 cm⁻¹, 4.0 km/s, 15 ps, 2.4%; branch 3 at q = (1/11, 0, 1/9), ×8, 25 cm⁻¹, 3.4 km/s, 10 ps, 2.3%; branch 2 at q = (1/11, 0, 1/9), ×8, 15 cm⁻¹, 2.1 km/s, 20 ps, 1.8%; branch 3 at q = (1/11, 1/11, 1/9), ×8, 32 cm⁻¹, 3.6 km/s, 6.4 ps, 1.5%. The modes nearest Γ also stand for the longer waves that the mesh misses, so their shares, and those of the lowest frequencies, depend on the mesh. The four-phonon rates are sampled at random, so the lifetime and share of a mode that is scattered mostly that way can be far off.", "It would be 33% higher without four-phonon scattering, the same with one isotope of each element, and 1% lower by relaxation times, which treat every collision as resisting the flow. Tunnelling between modes gives 19% of it, or 0.20 W/(m K), which is left out of the shares of the heat above. Our own correction for the longest sound waves, which phono3py's mesh samples poorly, gives 8% of the conductivity. In grains of 100 nm, whose walls scatter every phonon, it is 0.92 W/(m K), or 88% as much. Of the heat in those grains, tunnelling aside, half is carried below 44 cm⁻¹ and nine tenths below 142, and the lowest three branches carry 53%. With the bulk crystal's tunnelling, the conductivity within such a grain is 0.99 W/(m K) along a, 0.99 along b and 0.76 along c. Tunnelling isn't calculated again for the mean values without four-phonon scattering, with one isotope of each element and in grains, but is held at 0.20 W/(m K).", "By the fitted force constants, the lowest optical mode at Γ is 43 cm⁻¹, moving the atoms mostly perpendicular to c, with 98% of its kinetic energy on Pb; and the lowest mode of the waves that double the cell, at q = (1/2, 1/2, 0), is 24 cm⁻¹, moving the atoms mostly perpendicular to c, with 99% of its kinetic energy on Pb. Under 40 cm⁻¹ the fit can be off by tens of cm⁻¹, and can hide a weak instability.", "At 300 K its phonons are strongly damped. Heat then also shifts their frequencies, which is left out, and can change the value by a third or more.", "A separate calculation of its harmonic spectrum, by frozen waves, found no imaginary mode at its own wavevectors."]}, "run_times": {"this_property": ["Drawing of randomly displaced supercells: 1 s on 4 vCPUs (AMD EPYC).", "r²SCAN single point, 110 runs: from 6 s (18 atoms, 12 k-points) to 31 s (30 atoms, 12 k-points) on 4 vCPUs (AMD EPYC), summing to 29 min.", "r²SCAN single point, 2 runs (30 atoms, 16 k-points): 11 to 13 s each on 16 vCPUs (AMD EPYC).", "r²SCAN DFPT permittivity and Born charges with their ground state (6 atoms, 144 k-points, 8×8×8 k-mesh for the density and further k-points of its own for the field's response): 79 s on 4 vCPUs (AMD EPYC).", "phono3py and FourPhonon, phonon Boltzmann transport with three-phonon scattering and randomly sampled four-phonon processes, after a fit of force constants to given forces (6 atoms, 2,178 three-phonon q-points): 3.1 min on 16 vCPUs (Intel Xeon).", "Together these used 3.0 vCPU-hours."]}}